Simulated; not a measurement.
{"formula": "Ta2Ni3S8", "space_group": "Pbam", "property": "surface energy and band edges", "of": {"face": "(0 1 0)", "termination": "S, with Ni at 0.85 Å and S at 1.95 Å beneath it as cut"}, "method": {"name": "r²SCAN on a slab, with HSE06 for the band edges that are marked so", "program": "dft", "known_error": "In our tests on ten faces, ionisation energies were on average 0.4 eV off in HSE06 and 0.8 in r²SCAN, and up to 1.1 and 1.7 too low (MgO), and seven faces' affinities 0.3 and 0.4 eV off on average, and up to 0.9 and 1.2; the surface energy is untested."}, "notes": ["The slab has no spin, so any moment that Ni would take up at the face is left out.", "The cut isn't flat, but goes round some atoms.", "The cut breaks 5.8 Ni–S (2.34 Å) bonds per nm², for the two new faces together.", "The slab is bare and stoichiometric. A learned potential (PET-OMat) chose its cut and starting positions, from which r²SCAN relaxed it, with its middle held. A reconstruction may have been missed.", "The values leave out spin–orbit coupling."], "caution": "Some of these results are doubtful; see the notes after them.", "structure": {"cell": {"a": 10.36, "b": 14.264, "c": 3.327}, "sites": [["Ni", "2a", 0, 0, 0], ["Ni", "4g", 0.1484, 0.2681, 0], ["Ta", "4h", 0.1888, 0.8742, 0.5], ["S", "4g", 0.015, 0.8455, 0], ["S", "4g", 0.2122, -0.0002, 0], ["S", "4h", 0.0788, 0.3604, 0.5], ["S", "4h", 0.2321, 0.7086, 0.5]], "relaxed_in": "r²SCAN", "starting_structure": "a measured one from the Crystallography Open Database", "slab": {"atoms": 52, "thickness_A": 28.5, "surface_cell": {"a": 3.33, "b": 10.36, "gamma": 90.0}}}, "values": {"surface_energy_J_per_m2": 0.28, "ionisation_energy_eV": 5.86, "electron_affinity_eV": 5.15, "ionisation_energy_hse06_eV": 6.3, "electron_affinity_hse06_eV": 5.21, "gap_at_face_eV": 0.71, "tensile_surface_stress_averaged_over_directions_N_per_m": 0.2, "outer_atoms_move_out_from_slab_middle_A": {"S": 0.03}}, "ground_state": {"method": "r²SCAN", "program": "dft", "energy_above_hull_meV_per_atom": 0, "magnetic_order": "none"}, "notes_on_the_results": {"notes": ["Those differ slightly, which adds to the error of any difference between the runs, and can by itself fail a check.", "The remaining notes are on the crystal's structure and ground state.", "At its size, the gap in r²SCAN is typically 20 to 40% too narrow, by our tests, and can be under half the real one."]}, "run_times": {"this_property": ["The learned potential PET-OMat, first guess at the structure, which DFT may not use (26 atoms): 10 s on 4 vCPUs (AMD EPYC).", "The learned potential PET-OMat, screening and relaxations of candidate slabs, 4 runs: from 50 s (at most 128 atoms, 1 face) to 6.2 min (at most 128 atoms, 12 faces) on 16 vCPUs, summing to 12 min.", "r²SCAN relaxation in a fixed cell, 6 runs (cell with vacuum): from 23 s (26 atoms, 21 k-points, 6 steps) to 66 s (78 atoms, 14 k-points, 5 steps) on 16 vCPUs (AMD EPYC), summing to 4.5 min.", "r²SCAN single point, 5 runs (cell with vacuum): from 13 s (52 atoms, 5 k-points) to 58 s (78 atoms, 18 k-points) on 16 vCPUs (AMD EPYC), summing to 3.0 min.", "r²SCAN single point, 7 runs (26 atoms): from 27 s (90 k-points) to 62 s (18 k-points, cell with vacuum) on 4 vCPUs, summing to 4.7 min.", "r²SCAN single point with band energies, 3 runs (bands at 23 k-points, cell with vacuum): from 70 s (52 atoms, 27 k-points) to 1.9 min (78 atoms, 18 k-points) on 16 vCPUs (AMD EPYC), summing to 4.5 min.", "r²SCAN single point with band energies, 2 runs (26 atoms, bands at 1 k-point): 26 s (32 k-points) and 28 s (40 k-points) on 4 vCPUs (AMD EPYC).", "HSE06 single point with band energies (26 atoms, 32 k-points, bands at 6 k-points): 50 s on 32 vCPUs (AMD EPYC).", "HSE06 single point (26 atoms, 32 k-points): 2.7 min on 32 vCPUs (AMD EPYC).", "HSE06 single point, 3 runs (cell with vacuum): from 66 s to 1.7 min (both of those: 26 atoms, 10 k-points) on 16 vCPUs (AMD EPYC), summing to 4.5 min.", "Together these used 9.9 vCPU-hours.", "These runs were for 3 cuts of its faces together."]}}